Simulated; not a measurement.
{"material": "amorphous Si₅₈Ba₂₆Zr₁₆ oxide", "family": "silicate glasses and oxynitrides", "design": {"base": "Si", "second": "Ba", "second_percent": 26, "third": "Zr", "third_percent": 16, "fourth": null, "fourth_percent": 0, "nitrogen": 0}, "nominal_atomic_percent": {"Ba": 9.49, "O": 63.5, "Si": 21.17, "Zr": 5.84}, "method": "One cell of this glass, which learned potentials quenched from the melt and DFT then relaxed. One cell's values scatter about the glass's. Springs kept the hot anions from pairing. So fast a quench leaves more disorder than a real glass has, and the composition may really crystallise or unmix. VASP then calculated the cells in r²SCAN+rVV10 at one k-point, without spin. A learned potential proposes how the ions follow a strain or a field, and directions in which it slides are pinned. That can leave one cell's modulus a fifth too high. The moduli are Voigt's averages, an upper bound. Neighbours are counted within 1.32 times the cation's usual distance to its three nearest anions, and their means are over the cations. The mean bond length averages each kind of bond's median. The formation energy is from the elements' crystals and molecules, with no correction. The electrons' responses are plain r²SCAN's. The spectrum is of independent electrons on a finer mesh, with the empty bands raised by HSE06's shift. Tauc's line is fitted where α is 30,000 to 200,000 per cm, and no gap is given where it ends well below the cells' lowest transitions. The index is at 633 nm, from ε∞ in a finite field, with that spectrum's dispersion.", "check_against_measurements": {"summary": "Against measurements on dense films and bulk glasses of oxides and oxynitrides, this method's mean error, and its root-mean-square error in a change, were: density 1% low and 5% (45 cases); Young's modulus 18% low and 21% (29 cases); index 1% high and 3% (34 cases); dielectric constant κ 3% low and 37% (76 cases); Tauc gap 13% low and 23% (31 cases, and 1 with no value). Over amorphous materials of all sorts, they were 1% high and 2% for 50 bond lengths, and 1% high and 13% for 53 coordination numbers. No formation energy or thermal conductivity was compared.", "properties": {"density": {"bar": "met", "least_change_taken_as_resolved": "12%"}, "Young's modulus": {"bar": "missed, with an error in a change of 21% (23% among films), against a bar of 11% and 64% for predicting no change", "least_change_taken_as_resolved": "26%"}, "refractive index": {"bar": "missed, with an error in a change of 4.1% among films, against a bar of 3.5% and 19% for predicting no change", "least_change_taken_as_resolved": "7%"}, "dielectric constant κ": {"bar": "missed, with an error in a change of 37% (45% among films), against a bar of 15% and 90% for predicting no change", "least_change_taken_as_resolved": "57%"}, "Tauc gap": {"bar": "missed, with an error in a change of 23%, against a bar of 9% and 39% for predicting no change", "least_change_taken_as_resolved": "26%"}, "mean bond length": {"bar": "missed, with an error in a change of 2.7% among films, against a bar of 2% and 22% for predicting no change", "least_change_taken_as_resolved": "4%"}, "mean coordination number": {"bar": "missed, with an error in a change of 13% (15% among films), against a bar of 10% and 69% for predicting no change", "least_change_taken_as_resolved": "17%"}}}, "atoms_in_the_cell": {"Ba": 9, "O": 63, "Si": 21, "Zr": 6}, "density_g_per_cm3": 3.624, "youngs_modulus_gpa": 65.902, "mean_coordination": 5.111, "mean_bond_length_angstrom": 2.136, "formation_energy_ev_per_atom": -3.2, "bulk_modulus_gpa": 48.24, "shear_modulus_gpa": 25.899, "failures": [], "structure_from_the_learned_potential": {"cubic_cell_side_angstrom": 11.652, "positions_angstrom": {"Ba": [[3.555, 8.182, 8.388], [9.588, 4.747, 3.835], [3.552, 7.731, 3.359], [9.159, 1.039, 0.585], [6.82, 10.12, 9.54], [10.892, 5.639, 8.08], [10.515, 0.29, 4.387], [8.049, 2.787, 7.597], [1.988, 0.557, 9.986]], "O": [[6.288, 0.672, 8.296], [11.522, 2.158, 10.873], [1.831, 10.144, 7.861], [2.725, 11.029, 3.109], [8.061, 5.756, 11.58], [5.392, 2.289, 6.408], [2.263, 8.477, 10.61], [0.741, 8.152, 6.411], [10.384, 10.34, 9.321], [1.587, 1.369, 1.593], [9.441, 9.209, 1.939], [0.492, 1.565, 5.946], [10.87, 7.058, 0.931], [7.233, 3.339, 10.895], [1.711, 8.193, 1.384], [2.229, 10.688, 0.601], [9.051, 8.584, 10.71], [5.565, 3.12, 8.855], [11.111, 2.321, 2.985], [7.897, 0.778, 5.56], [10.35, 0.938, 7.896], [4.894, 6.544, 0.984], [4.717, 2.877, 3.645], [2.595, 5.871, 11.474], [1.452, 6.208, 4.828], [1.032, 2.378, 8.179], [7.0, 0.315, 11.258], [3.585, 6.718, 6.268], [3.633, 5.193, 4.097], [3.758, 4.312, 1.617], [1.316, 10.44, 5.207], [4.858, 4.622, 10.861], [8.351, 7.034, 2.766], [10.577, 6.384, 5.549], [8.467, 9.923, 4.858], [4.522, 11.154, 10.541], [11.008, 10.338, 6.732], [11.393, 7.751, 9.739], [7.432, 10.738, 2.263], [3.031, 0.89, 5.265], [11.378, 9.606, 11.599], [0.027, 8.156, 3.813], [3.847, 10.0, 5.195], [6.814, 8.338, 0.994], [2.029, 3.264, 3.296], [5.849, 8.938, 3.95], [0.232, 10.888, 2.373], [8.572, 10.668, 7.443], [5.627, 11.604, 4.004], [6.269, 10.299, 6.22], [8.895, 4.617, 9.281], [4.914, 2.033, 11.181], [5.131, 0.27, 1.434], [10.441, 3.369, 6.938], [7.649, 3.629, 4.985], [5.392, 8.021, 10.346], [3.591, 1.501, 8.095], [0.093, 5.031, 10.59], [0.54, 3.834, 1.17], [4.186, 8.949, 0.91], [2.5, 4.19, 6.289], [9.694, 3.753, 0.086], [7.163, 1.602, 2.729]], "Si": [[0.201, 7.231, 5.131], [10.106, 10.985, 7.888], [1.685, 11.453, 1.934], [2.661, 9.119, 0.366], [2.822, 5.562, 5.505], [8.485, 4.416, 10.801], [11.364, 2.124, 7.266], [5.198, 1.754, 7.938], [10.563, 9.039, 10.341], [3.992, 5.319, 0.38], [6.34, 0.227, 2.491], [5.391, 7.965, 0.281], [5.647, 3.273, 10.471], [3.562, 3.84, 3.148], [5.394, 0.47, 11.464], [11.356, 3.646, 11.401], [0.895, 9.765, 6.653], [0.858, 2.694, 2.296], [2.712, 11.101, 4.727], [5.416, 10.208, 4.837], [7.796, 10.889, 5.997]], "Zr": [[6.392, 2.263, 4.605], [0.839, 6.855, 11.307], [11.374, 8.904, 1.951], [8.719, 7.392, 0.747], [2.416, 2.238, 6.602], [7.787, 8.946, 3.153]]}}, "structure_relaxed_by_dft": {"cubic_cell_side_angstrom": 11.571, "positions_angstrom": {"Ba": [[3.656, 8.395, 8.25], [9.527, 4.677, 3.934], [3.444, 7.693, 3.322], [9.05, 1.1, 0.637], [6.855, 9.964, 9.513], [10.973, 5.478, 7.983], [10.392, 0.245, 4.323], [7.957, 2.769, 7.543], [1.817, 0.574, 9.895]], "O": [[6.214, 0.614, 8.245], [11.413, 2.178, 10.812], [1.766, 10.23, 7.809], [2.718, 10.911, 3.066], [7.942, 5.744, 11.388], [5.237, 2.235, 6.376], [2.309, 8.481, 10.453], [0.803, 8.139, 6.394], [10.328, 10.331, 9.271], [1.608, 1.412, 1.628], [9.404, 9.12, 1.941], [0.536, 1.493, 5.865], [10.832, 7.006, 0.9], [7.22, 3.254, 10.807], [1.746, 8.171, 1.303], [2.242, 10.67, 0.557], [9.008, 8.528, 10.628], [5.495, 3.067, 8.807], [10.984, 2.307, 2.969], [7.781, 0.753, 5.522], [10.268, 0.981, 7.803], [4.866, 6.489, 1.032], [4.626, 2.835, 3.608], [2.61, 5.863, 11.324], [1.429, 6.102, 4.917], [0.947, 2.54, 8.047], [6.942, 0.258, 11.19], [3.61, 6.768, 6.239], [3.631, 5.19, 4.099], [3.628, 4.295, 1.62], [1.263, 10.408, 5.144], [4.867, 4.548, 10.85], [8.349, 6.922, 2.743], [10.472, 6.446, 5.548], [8.378, 9.805, 4.861], [4.47, 10.968, 10.439], [10.876, 10.26, 6.661], [11.322, 7.706, 9.572], [7.411, 10.645, 2.285], [3.048, 0.883, 5.202], [11.376, 9.481, 11.478], [0.176, 8.089, 3.776], [3.776, 9.885, 5.193], [6.813, 8.261, 1.024], [1.951, 3.291, 3.373], [5.788, 8.805, 3.931], [0.228, 10.843, 2.312], [8.481, 10.612, 7.424], [5.552, 11.464, 3.988], [6.183, 10.169, 6.219], [8.938, 4.501, 9.199], [4.868, 1.95, 11.113], [5.058, 0.169, 1.42], [10.305, 3.333, 6.621], [7.516, 3.597, 4.994], [5.408, 7.918, 10.285], [3.502, 1.443, 8.098], [0.116, 5.026, 10.517], [0.542, 3.852, 1.198], [4.209, 8.905, 0.902], [2.615, 4.19, 6.341], [9.626, 3.796, 0.15], [7.05, 1.581, 2.701]], "Si": [[0.235, 7.205, 5.137], [10.018, 10.947, 7.827], [1.694, 11.402, 1.902], [2.711, 9.115, 0.297], [2.867, 5.561, 5.538], [8.441, 4.377, 10.705], [11.263, 2.148, 7.093], [5.111, 1.692, 7.914], [10.511, 8.979, 10.223], [3.961, 5.282, 0.389], [6.268, 0.175, 2.478], [5.392, 7.885, 0.301], [5.617, 3.195, 10.423], [3.489, 3.841, 3.16], [5.325, 0.378, 11.368], [11.277, 3.672, 11.352], [0.867, 9.756, 6.604], [0.828, 2.708, 2.325], [2.684, 11.019, 4.682], [5.349, 10.069, 4.823], [7.698, 10.786, 5.981]], "Zr": [[6.282, 2.22, 4.586], [0.882, 6.88, 11.16], [11.333, 8.839, 1.932], [8.708, 7.288, 0.734], [2.444, 2.231, 6.55], [7.73, 8.819, 3.135]]}}, "run_times": ["melt and quench on the learned potential PET-MAD-S 1.6 (with VASP's single points, to correct its pressure), 6 runs (98 to 101 atoms): 8,171 to 10,691 s each on 4 vCPUs (AMD EPYC).", "r²SCAN+rVV10 relaxation in VASP, 6 runs (98 to 101 atoms): 272 to 2,135 s each on 16 vCPUs (AMD EPYC).", "r²SCAN response to a field in VASP, 4 runs (98 to 101 atoms): 1,165 to 2,650 s each on 16 vCPUs (AMD EPYC).", "r²SCAN+rVV10 force constants in VASP, 4 runs (98 to 101 atoms): 494 to 803 s each on 16 vCPUs (AMD EPYC).", "r²SCAN+rVV10 elastic constants in VASP, 6 runs (98 to 101 atoms): 1,061 to 1,335 s each on 16 vCPUs (AMD EPYC).", "HSE06 levels in VASP, 4 runs (98 to 101 atoms): 271 to 303 s each on 16 vCPUs (AMD EPYC).", "r²SCAN optical spectrum in VASP, 4 runs (98 to 101 atoms): 523 to 1,215 s each on 16 vCPUs (AMD EPYC, Intel Xeon)."]}